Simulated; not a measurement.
{"formula": "Sr2Zn5Ge3", "space_group": "P4mm", "property": "orbital make-up of the electronic states", "method": {"name": "r²SCAN, with Löwdin's projections of the states", "program": "our DFT code", "known_error": "In our tests on 61 crystals, our DFT code and VASP agreed within 0.05 eV on a centre and 1 point on a share nine times in ten, but another choice of orbitals often changes a share by 10 to 60% of itself, and typically moves a centre by 0.1 eV, or by 0.3 for an early metal's d and 0.7 for a metal's p."}, "notes": ["Our DFT code projects the states on free atoms' orbitals, made orthogonal by Löwdin's method, and our own script averages over energy, so counts and shares are approximate.", "A shell's centre is the mean energy of the middle 80% of its filled states, over all its element's atoms, and its marks are the means around their 10% and 90% points. Its count includes its share of the bonds, so a formally empty shell has one too.", "In our tests against measurement (in arXiv:1505.05245 and arXiv:2007.11150), r²SCAN put the d states of Zn and Cd 1.6 to 3.2 eV too high.", "Energies are from the Fermi level, and states are counted down to −17 eV. A shell may have gaps between its marks, so its centre is a mean and needn't be a level. Weight in a distant band can pull a mark far out, and the centre too.", "Densities of states are of both spins, and are converged to about 5%, except beside narrow peaks and in dips. Those at the Fermi level are averaged over about 0.1 eV, so beside a steep edge they take in its tail.", "The rest of the states lies in shells that aren't named, such as most elements' outer s, or in no orbital, as between the atoms. Most metals' empty p shells aren't projected on, so their neighbours' counts and shares take in part of that weight.", "The empty d shell of Sr is projected on for the shares, and not for the counts.", "The d shell of Sr is wide enough to take in part of the neighbours' states, so its weight at the Fermi level can be too high."], "values": {"filled_shells": {"Zn 3d": {"electrons_per_atom": 10.0, "centre_eV": -7.6, "lower_mark_eV": -7.9, "upper_mark_eV": -7.1}, "Ge 4s": {"electrons_per_atom": 1.7, "centre_eV": -8.76, "lower_mark_eV": -10.6, "upper_mark_eV": -3.6}, "Ge 4p": {"electrons_per_atom": 4.0, "centre_eV": -2.85, "lower_mark_eV": -6.4, "upper_mark_eV": -0.8}}, "states_at_the_fermi_level_per_eV_per_atom": 0.24, "mean_states_per_eV_per_atom_in_ranges_from_the_fermi_level": {"−1.5 to 0 eV": 0.35, "−0.3 to 0 eV": 0.25, "0 to 0.3 eV": 0.21, "0 to 1.5 eV": 0.24}, "shares_at_the_fermi_level_percent": {"Ge 4p": 44, "Sr 4d": 24, "Ge 4s": 2, "Zn 3d": 2, "the rest": 28}, "states_at_the_fermi_level_per_eV_per_atom_of_its_element": {"Sr 4d": 0.28, "Zn 3d": 0.01, "Ge 4s": 0.018, "Ge 4p": 0.35}}, "structure": {"cell": {"a": 4.283, "c": 10.862}, "sites": [["Sr", "1a", 0, 0, 0], ["Sr", "1b", 0.5, 0.5, 0.5033], ["Zn", "1a", 0, 0, 0.3819], ["Zn", "2c", 0.5, 0, 0.2534], ["Zn", "2c", 0.5, 0, 0.7502], ["Ge", "1a", 0, 0, 0.6155], ["Ge", "1b", 0.5, 0.5, 0.119], ["Ge", "1b", 0.5, 0.5, 0.8829]], "relaxed_in": "r²SCAN", "starting_structure": "a guess, made by putting other elements into another crystal's structure, and relaxing or resizing it with learned potentials"}, "ground_state": {"method": "r²SCAN", "program": "our DFT code", "energy_above_hull_meV_per_atom": 2, "magnetic_order": "none"}, "notes_on_the_results": {"notes": ["Within 1.5 eV of the Fermi level the density of states, per eV and atom and averaged over about 0.1 eV, is highest (0.53) at −1.45 eV. It stays above half of that from −2.78 to −0.53 eV, which reaches beyond those 1.5 eV. Within 1.5 eV of the Fermi level it is lowest (0.13) at +0.55 eV."]}, "run_times": {"this_property": ["Our DFT code, r²SCAN single point with density of states, 2 runs (10 atoms, 256 k-points, 1,350-point k-mesh for the density of states): 30 s each on 16 vCPUs (AMD EPYC).", "Of these, the runs added for the analysis of the shells (methods run: r²SCAN) used 8.0 vCPU-minutes.", "Of these, the runs added for the analysis of the Fermi level (methods run: r²SCAN) used 8.0 vCPU-minutes.", "A calculation may also rest on runs that weren't added for it."]}}